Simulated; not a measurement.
{"series": "On surfaces of Al₂O₃ that end in a halide, a metal atom takes 2 hfac in exchange for the surface's halide", "what_changes": "the face or the site", "about": "These values are gathered from the members' own records, and the series may have further members that aren't given here. A pair of members is compared in the methods that have both. The methods disagree on it if two put it in opposite orders, each by more than any stated margin, and it's otherwise too close to tell if one is within that margin. Signs are counted likewise. A percentage is null where the mean size is within the margin. Agreement between methods doesn't show that they're right.", "quantities": [{"quantity": "the energy to take up the last ligand from its acid, in eV", "methods_and_checks": ["A model of a step in thermal atomic layer etching. Materials and reagents are varied systematically, so this pair needn't be a known or workable etch. Each value is the energy of its equation's right side less the left, so a large positive one is a very unfavourable step. What isn't in square brackets is a gas. Each gas is the one written molecule, though some would condense or form dimers, as those of Al and Ga do strongly. Plane-wave PAW DFT, with no zero-point terms. Learned potentials proposed the structures, r²SCAN+rVV10 converged them, and any other method is a single point on those. RPBE has no dispersion term, so can put a state that dispersion binds, as it does a large adsorbed molecule, far too high. This sort missed our check against the temperatures at which chlorosilanes and TiCl₄ begin to etch fluoride powders, which tests only an order. Over 17 cases, the energy of an atom's whole removal from one flat face in r²SCAN+rVV10 put 28 of 38 like pairs (74%) in the measured order, where the mark was 75% and chance gives 50%. Those cases rest on seven slabs, and no other ligand or sort of surface was tested. With two or more ligands on the atom, one search alone can miss a far lower form. "], "members": [{"member": "amorphous Al₂O₃ with 7.2 F per nm²", "note": "[Al with 1 hfac] + Hhfac → [Al with 2 hfac] + HF. With 1 hfac, the Al atom has moved 2.9 Å from its site. With 2 hfac, the Al atom has moved 2.8 Å from its site. hfac is hexafluoroacetylacetonate. The whole face can rebuild to a lower form. Its own record lists a doubt.", "r²SCAN+rVV10": -0.55, "HSE06-D3(BJ)": -0.34, "rev-vdW-DF2": -0.26, "RPBE": 1.04, "ωB97M-V": -0.58}, {"member": "fluorinated α-Al₂O₃(0001), with 10.2 F per nm²", "note": "[Al with 1 hfac] + Hhfac → [Al with 2 hfac] + HF. It starts from a rebuilt surface, 0.97 eV below the prepared one in r²SCAN+rVV10, in which the Al atom has moved 5.5 Å and has 3 F and 3 O as neighbours. With 1 hfac, 1 of the surface's own F has gone to a new site, and that state's energy includes this, on which the methods can differ much. hfac is hexafluoroacetylacetonate. By a learned potential, the surface with 2 hfac on its Al atom and 2 F fewer is metastable by about 0.5 eV. Its own record lists a doubt.", "r²SCAN+rVV10": -0.1, "ωB97M-V": -0.2}, {"member": "fluorinated α-Al₂O₃(0001), with 15.3 F per nm²", "note": "[Al with 1 hfac] + Hhfac → [Al with 2 hfac] + HF. With 2 hfac, the Al atom has moved 3.1 Å from its site, and is already partly removed. hfac is hexafluoroacetylacetonate. Its own record lists a doubt.", "r²SCAN+rVV10": 0.46, "HSE06-D3(BJ)": 0.52, "rev-vdW-DF2": 0.21, "RPBE": 0.15, "ωB97M-V": 0.49}]}, {"quantity": "the energy for the atom to leave with its ligands, in eV", "methods_and_checks": ["A model of a step in thermal atomic layer etching. Materials and reagents are varied systematically, so this pair needn't be a known or workable etch. Each value is the energy of its equation's right side less the left, so a large positive one is a very unfavourable step. What isn't in square brackets is a gas. Each gas is the one written molecule, though some would condense or form dimers, as those of Al and Ga do strongly. Plane-wave PAW DFT, with no zero-point terms. Learned potentials proposed the structures, r²SCAN+rVV10 converged them, and any other method is a single point on those. RPBE has no dispersion term, so can put a state that dispersion binds, as it does a large adsorbed molecule, far too high. This sort missed our check against the temperatures at which chlorosilanes and TiCl₄ begin to etch fluoride powders, which tests only an order. Over 17 cases, the energy of an atom's whole removal from one flat face in r²SCAN+rVV10 put 28 of 38 like pairs (74%) in the measured order, where the mark was 75% and chance gives 50%. Those cases rest on seven slabs, and no other ligand or sort of surface was tested. With two or more ligands on the atom, one search alone can miss a far lower form. "], "members": [{"member": "amorphous Al₂O₃ with 7.2 F per nm²", "note": "[Al with 2 hfac] → [vacancy] + AlF(hfac)₂. With 2 hfac, the Al atom has moved 2.8 Å from its site. The whole face can rebuild to a lower form. Its own record lists a doubt.", "r²SCAN+rVV10": 3.51, "HSE06-D3(BJ)": 3.15, "rev-vdW-DF2": 2.87, "RPBE": 0.4, "ωB97M-V": 3.52}, {"member": "fluorinated α-Al₂O₃(0001), with 10.2 F per nm²", "note": "[Al with 2 hfac] → [vacancy] + AlF(hfac)₂. It starts from a rebuilt surface, 0.97 eV below the prepared one in r²SCAN+rVV10, in which the Al atom has moved 5.5 Å and has 3 F and 3 O as neighbours. By a learned potential, the surface with 2 hfac on its Al atom and 2 F fewer is metastable by about 0.5 eV. Its own record lists a doubt.", "r²SCAN+rVV10": 4.35, "HSE06-D3(BJ)": 3.98, "rev-vdW-DF2": 3.57, "ωB97M-V": 4.35}, {"member": "fluorinated α-Al₂O₃(0001), with 15.3 F per nm²", "note": "[Al with 2 hfac] → [vacancy] + AlF(hfac)₂. With 2 hfac, the Al atom has moved 3.1 Å from its site, and is already partly removed. Its own record lists a doubt.", "r²SCAN+rVV10": 1.88, "HSE06-D3(BJ)": 1.72, "rev-vdW-DF2": 1.46, "RPBE": -0.44, "ωB97M-V": 1.91}]}, {"quantity": "the energy of the whole removal from this site, in eV", "methods_and_checks": ["A model of a step in thermal atomic layer etching. Materials and reagents are varied systematically, so this pair needn't be a known or workable etch. Each value is the energy of its equation's right side less the left, so a large positive one is a very unfavourable step. What isn't in square brackets is a gas. Each gas is the one written molecule, though some would condense or form dimers, as those of Al and Ga do strongly. Plane-wave PAW DFT, with no zero-point terms. Learned potentials proposed the structures, r²SCAN+rVV10 converged them, and any other method is a single point on those. RPBE has no dispersion term, so can put a state that dispersion binds, as it does a large adsorbed molecule, far too high. This sort missed our check against the temperatures at which chlorosilanes and TiCl₄ begin to etch fluoride powders, which tests only an order. Over 17 cases, the energy of an atom's whole removal from one flat face in r²SCAN+rVV10 put 28 of 38 like pairs (74%) in the measured order, where the mark was 75% and chance gives 50%. Those cases rest on seven slabs, and no other ligand or sort of surface was tested. With two or more ligands on the atom, one search alone can miss a far lower form. "], "members": [{"member": "amorphous Al₂O₃ with 7.2 F per nm²", "note": "[surface] + 2 Hhfac → [vacancy] + AlF(hfac)₂ + 2 HF. The whole face can rebuild to a lower form. Its own record lists a doubt.", "r²SCAN+rVV10": 2.25, "HSE06-D3(BJ)": 2.18, "rev-vdW-DF2": 1.93, "RPBE": 1.29, "ωB97M-V": 2.08}, {"member": "fluorinated α-Al₂O₃(0001), with 10.2 F per nm²", "note": "[surface] + 2 Hhfac → [vacancy] + AlF(hfac)₂ + 2 HF. It starts from a rebuilt surface, 0.97 eV below the prepared one in r²SCAN+rVV10, in which the Al atom has moved 5.5 Å and has 3 F and 3 O as neighbours. Its own record lists a doubt.", "r²SCAN+rVV10": 3.39, "HSE06-D3(BJ)": 3.25, "rev-vdW-DF2": 3.06, "RPBE": 2.4, "ωB97M-V": 3.22}, {"member": "fluorinated α-Al₂O₃(0001), with 15.3 F per nm²", "note": "[surface] + 2 Hhfac → [vacancy] + AlF(hfac)₂ + 2 HF. Its own record lists a doubt.", "r²SCAN+rVV10": 3.79, "HSE06-D3(BJ)": 3.57, "rev-vdW-DF2": 3.18, "RPBE": 1.99, "ωB97M-V": 3.59}], "agreement": {"margin": 0.03, "all methods but RPBE": {"on_each_member's_sign": {"agree": 3, "disagree": 0}, "on_each_pair's_order": {"agree": 3, "disagree": 0}}, "all methods": {"on_each_member's_sign": {"agree": 3, "disagree": 0}, "on_each_pair's_order": {"agree": 2, "disagree": 1}}, "HSE06-D3(BJ) against r²SCAN+rVV10": {"on_each_member's_sign": {"agree": 3, "disagree": 0}, "on_each_pair's_order": {"agree": 3, "disagree": 0}, "mean_difference": -0.143, "mean_absolute_difference_as_percent_of_the_mean_size": 4.6, "mean_absolute_difference_in_changes_between_members_as_percent_of_their_mean_size": 9.7}, "rev-vdW-DF2 against r²SCAN+rVV10": {"on_each_member's_sign": {"agree": 3, "disagree": 0}, "on_each_pair's_order": {"agree": 3, "disagree": 0}, "mean_difference": -0.42, "mean_absolute_difference_as_percent_of_the_mean_size": 13.4, "mean_absolute_difference_in_changes_between_members_as_percent_of_their_mean_size": 18.8}, "ωB97M-V against r²SCAN+rVV10": {"on_each_member's_sign": {"agree": 3, "disagree": 0}, "on_each_pair's_order": {"agree": 3, "disagree": 0}, "mean_difference": -0.18, "mean_absolute_difference_as_percent_of_the_mean_size": 5.7, "mean_absolute_difference_in_changes_between_members_as_percent_of_their_mean_size": 1.9}, "RPBE against r²SCAN+rVV10": {"on_each_member's_sign": {"agree": 3, "disagree": 0}, "on_each_pair's_order": {"agree": 2, "disagree": 1}, "mean_difference": -1.25, "mean_absolute_difference_as_percent_of_the_mean_size": 39.8, "mean_absolute_difference_in_changes_between_members_as_percent_of_their_mean_size": 54.5}}}]}